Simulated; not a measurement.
{"formula": "CdZnS2", "space_group": "P-4m2", "property": "phonon spectrum", "method": {"name": "harmonic phonons by finite displacements in r²SCAN", "program": "The DFT code for the forces and phonopy 4.13 for the interpolation, with our own scripts for the force constants and sums", "known_error": "In our tests of r²SCAN on insulators without moments, the highest optical frequency at Γ, without any longitudinal shift, was typically 1.3% from the measured one (91 crystals) and the entropy at 298 K 1.2% (62), with nine in ten within about 6 and 4%, but one soft polar mode was 30% too low."}, "notes": ["The force constants are from frozen waves at 10 distinct wavevectors, on a superlattice that is at least 15 Å across.", "The LO–TO splitting is from Born charges and ε∞ found by perturbation theory with r²SCAN.", "The optical frequencies at Γ are without the shift of the longitudinal modes.", "The sums over the modes are given whether or not the crystal survives to each temperature, and leave out anharmonicity and thermal expansion.", "An instability between the calculated wavevectors could be missed, as could a weak one to a uniform strain.", "The Debye temperature is that of a Debye spectrum with the same mean frequency, and can lie far from the usual one, which rests on the sound waves.", "The dispersion's lines are in the reciprocal axes of the conventional cell, and run from Γ up to the wave that doubles the primitive cell. A point with * is interpolated, which is least sure for the lowest branches, and can make a real mode imaginary. At ζ = 0 the longitudinal modes have their shift for that direction.", "The remaining notes are on the crystal's structure and ground state.", "The gap in r²SCAN is typically 20 to 30% too narrow, by our tests."], "structure": {"cell": {"a": 3.955, "c": 5.705}, "sites": [["Cd", "1a", 0, 0, 0], ["Zn", "1c", 0.5, 0.5, 0.5], ["S", "2g", 0, 0.5, 0.276]], "relaxed_in": "r²SCAN", "starting_structure": "a calculated one from the Materials Project"}, "values": {"has_imaginary_modes": false, "highest_frequency_cm-1": 320, "optical_frequencies_at_gamma_cm-1": [70, 70, 180, 244, 244, 255, 286, 286, 308], "highest_longitudinal_frequency_at_gamma_cm-1": 320, "frequencies_at_zone_boundary_cm-1": {"R": [46, 50, 59, 64, 157, 177, 257, 262, 268, 271, 315, 315], "Z": [49, 49, 71, 71, 111, 135, 260, 260, 274, 274, 314, 318], "X": [51, 69, 83, 87, 141, 159, 258, 269, 285, 287, 308, 317], "M": [57, 68, 68, 90, 182, 182, 279, 288, 288, 292, 303, 305], "A": [71, 88, 88, 97, 169, 169, 281, 290, 292, 292, 297, 318]}, "dispersion_cm-1": {"(ζ, 0, 0)": {"ζ = 0": [0, 0, 0, 70, 70, 180, 244, 255, 282, 286, 308, 317], "ζ = 1/8*": [17, 30, 49, 70, 80, 176, 246, 257, 284, 286, 309, 316], "ζ = 1/4*": [34, 57, 70, 78, 105, 169, 250, 263, 279, 293, 310, 314], "ζ = 3/8*": [46, 70, 76, 87, 130, 162, 255, 273, 275, 293, 310, 315], "ζ = 1/2": [51, 69, 83, 87, 141, 159, 258, 269, 285, 287, 308, 317]}, "(ζ, ζ, 0)": {"ζ = 0": [0, 0, 0, 70, 70, 180, 244, 255, 282, 286, 308, 317], "ζ = 1/8*": [33, 36, 62, 80, 84, 173, 251, 258, 284, 289, 308, 315], "ζ = 1/4": [56, 61, 77, 102, 125, 164, 265, 267, 287, 295, 308, 314], "ζ = 3/8*": [62, 68, 72, 95, 165, 174, 275, 281, 288, 295, 306, 309], "ζ = 1/2": [57, 68, 68, 90, 182, 182, 279, 288, 288, 292, 303, 305]}, "(0, 0, ζ)": {"ζ = 0": [0, 0, 0, 70, 70, 180, 244, 244, 286, 286, 308, 320], "ζ = 1/8*": [16, 16, 33, 71, 71, 176, 246, 246, 285, 285, 310, 319], "ζ = 1/4*": [31, 31, 65, 72, 72, 165, 250, 250, 282, 282, 313, 318], "ζ = 3/8*": [44, 44, 72, 72, 94, 148, 256, 256, 277, 277, 315, 317], "ζ = 1/2": [49, 49, 71, 71, 111, 135, 260, 260, 274, 274, 314, 318]}}, "density_of_states": {"bin_width_cm-1": 20, "percent_of_modes": [0, 1, 8, 17, 8, 1, 2, 5, 8, 0, 0, 0, 5, 15, 13, 17]}, "mean_frequency_cm-1": 192, "mean_frequency_by_element_cm-1": {"Cd": 103, "Zn": 143, "S": 261}, "debye_temperature_of_the_mean_frequency_K": 368, "widest_gap_cm-1": 63, "branch_groups": [{"branches": 6, "range_cm-1": [0, 181], "kinetic_energy_percent": {"Cd": 45, "Zn": 42, "S": 13}}, {"branches": 6, "range_cm-1": [244, 320], "kinetic_energy_percent": {"S": 87}}], "zero_point_energy_meV_per_atom": 35.6, "vibrational_free_energy_meV_per_atom": {"50 K": 35, "100 K": 31, "200 K": 12, "298 K": -18, "600 K": -149, "1000 K": -382}, "vibrational_entropy_J_per_K_mol_atoms": {"50 K": 4.6, "100 K": 11.9, "200 K": 24.1, "298 K": 32.8, "600 K": 49.5, "1000 K": 62.0}, "isochoric_heat_capacity_J_per_K_mol_atoms": {"50 K": 7.4, "100 K": 14.0, "200 K": 20.7, "298 K": 22.9, "600 K": 24.4, "1000 K": 24.7}, "isochoric_specific_heat_at_298_K_J_per_g_K": 0.378, "mean_on_site_force_constant_N_per_m": {"Cd": 103, "Zn": 99, "S": 139}, "rms_displacement_along_one_axis_at_298_K_Å": {"Cd": 0.121, "Zn": 0.114, "S": 0.104}, "rms_displacement_along_one_axis_at_0_K_Å": {"Cd": 0.045, "Zn": 0.049, "S": 0.051}, "rms_displacement_by_axis_at_298_K_Å": {"Cd": {"c": 0.118, "perpendicular to c": 0.123}, "Zn": {"c": 0.115, "perpendicular to c": 0.114}, "S": {"c": 0.104, "perpendicular to c": 0.104}}}, "ground_state": {"method": "r²SCAN", "program": "dft", "energy_above_hull_meV_per_atom": 20, "magnetic_order": "none"}, "notes_on_the_results": {"notes": ["The zone's boundary is listed only where a wave doubles the cell. The softest mode there has 86% of its kinetic energy on Cd and 14% on S, and moves the atoms mostly perpendicular to c. Cd moves furthest.", "The remaining notes are on the crystal's structure and ground state.", "Another structure of this formula, one built by analogy in space group I-42d, lies 12 meV per atom below the crystal."]}, "run_times": {"this_property": ["r²SCAN single point, 23 runs: from 9 s (4 atoms, 256 k-points) to 28 s (8 atoms, 128 k-points) on 4 vCPUs, summing to 7.6 min.", "r²SCAN single point, 21 runs (16 atoms, 64 k-points): 9 to 15 s each on 16 vCPUs (AMD EPYC), summing to 4.3 min.", "r²SCAN DFPT permittivity and Born charges with their ground state (4 atoms, 150 k-points, 486-point k-mesh for the density and further k-points of its own for the field's response): 35 s on 4 vCPUs (Intel Xeon 6975P-C).", "phonopy, phonon spectrum and thermal properties from given force constants (4 atoms): 2 s on 4 vCPUs (AMD EPYC).", "phonopy, phonon density of states from given force constants (4 atoms): 1 s on 4 vCPUs (AMD EPYC).", "phonopy, phonon dispersion from given force constants (4 atoms): 1 s on 4 vCPUs (AMD EPYC).", "Together these used 1.7 vCPU-hours."]}}